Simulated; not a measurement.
{"formula": "Sr4Mn3O10", "space_group": "Cmce", "property": "surface energy and band edges", "of": {"face": "(1 0 0)", "termination": "half a plane of O, with 2 O at 0.12 Å and Sr4Mn3O4 at 1.37 Å beneath it as cut"}, "method": {"name": "r²SCAN+U (U = 1.7 eV on Mn) on a slab, with HSE06 for the band edges that are marked so", "program": "dft", "known_error": "Magnets with a gap are untested, and on ten faces of other crystals ionisation energies were on average 0.8 eV too low in r²SCAN and 0.4 eV off in HSE06, and up to 1.7 and 1.1 too low. No slab in those tests had a U."}, "notes": ["The slab was started in the crystal's magnetic order, and no other was tried at the face.", "The band edges are the crystal's own, and leave out the face's states in the gap.", "The moments are sizes, for each element's outermost atoms, however deep those lie. Each is within a sphere whose radius is about 0.4 of its atom's shortest bond, so a change in that bond at the face changes the value by that alone.", "The cut leaves half of one plane on each side, and a face that ends in a whole plane can have very different values.", "The cut breaks 30.7 Sr–O (2.60 to 2.86 Å) and 2.6 Mn–O (1.85 Å) bonds per nm², for the two new faces together.", "With a U, the d or f electrons at a face may have several states, and no other was sought.", "The slab is bare and stoichiometric. A learned potential (PET-OMat) chose its cut and starting positions, from which r²SCAN+U relaxed it, with its middle held. A reconstruction may have been missed.", "The remaining notes are on the crystal's structure and ground state.", "In our tests on oxides, the gap in r²SCAN with a U missed measured ones by 0.5 eV on average, and was about as often too wide as too narrow.", "r²SCAN+U can choose the wrong magnetic order, or give one to a crystal that really has none."], "caution": "The crystal's structure or ground state is in some doubt; see the notes after the results.", "values": {"surface_energy_J_per_m2": 1.19, "ionisation_energy_eV": 6.32, "electron_affinity_eV": 3.75, "ionisation_energy_hse06_eV": 7.14, "electron_affinity_hse06_eV": 3.35, "gap_at_face_eV": 1.3, "filled_surface_states_above_valence_top_eV": 0.91, "empty_surface_states_below_conduction_bottom_eV": 0.37, "tensile_surface_stress_averaged_over_directions_N_per_m": 0.2, "outer_atoms_move_out_from_slab_middle_A": {"O": -0.28}, "moment_within_spheres_of_topmost_atoms_μB": {"Mn": 2.44}, "their_moment_within_spheres_in_the_crystal_μB": {"Mn": 2.45}}, "structure": {"cell": {"a": 5.477, "b": 12.416, "c": 12.588}, "sites": [["Sr", "8f", 0, 0.0319, 0.358], ["Sr", "8f", 0, 0.2389, 0.1144], ["Mn", "4a", 0, 0, 0], ["Mn", "8f", 0, 0.1297, 0.8477], ["O", "8e", 0.25, 0.3825, 0.25], ["O", "8f", 0, 0.0364, 0.1461], ["O", "8f", 0, 0.2258, 0.3457], ["O", "16g", 0.2285, 0.1087, 0.9634]], "relaxed_in": "r²SCAN+U (U = 1.7 eV on Mn)", "starting_structure": "a measured one from the Crystallography Open Database", "slab": {"atoms": 204, "thickness_A": 16.4, "surface_cell": {"a": 12.42, "b": 12.59, "gamma": 90.0}}}, "ground_state": {"method": "r²SCAN+U", "program": "dft", "energy_above_hull_meV_per_atom": 4, "magnetic_order": "antiferromagnetic"}, "notes_on_the_results": {"notes": ["The remaining notes are on the crystal's structure and ground state.", "In rougher runs, whose k-points may differ, another magnetic order lies only 2.2 meV per Mn above the one that is given, and has a gap in r²SCAN+U that is about 0.5 eV narrower."]}, "run_times": {"this_property": ["The learned potential PET-OMat, first guess at the structure, which DFT may not use (34 atoms): 13 s on 4 vCPUs (AMD EPYC).", "The learned potential PET-OMat, screening and relaxations of candidate slabs, 5 runs: from 10 s (at most 96 atoms) to 10 min (at most 200 atoms, 10 faces) on 16 vCPUs, summing to 18 min.", "r²SCAN+U relaxation in a fixed cell, 6 runs (spin-polarised, cell with vacuum): from 46 s (34 atoms, 9 k-points, 7 steps) to 7.2 min (204 atoms, 4 k-points, 6 steps) on 16 vCPUs (AMD EPYC), summing to 17 min.", "r²SCAN+U single point, 14 runs (spin-polarised): from 13 s (34 atoms, 32 k-points) to 9.5 min (204 atoms, 4 k-points, cell with vacuum) on 16 vCPUs (AMD EPYC), summing to 35 min.", "r²SCAN+U single point (204 atoms, 25 k-points, spin-polarised, cell with vacuum): 20 min on 32 vCPUs (AMD EPYC).", "r²SCAN+U single point with band energies, 4 runs (spin-polarised): from 16 s (34 atoms, 24 k-points, bands at 1 k-point) to 9.9 min (204 atoms, 4 k-points, bands at 14 k-points, cell with vacuum) on 16 vCPUs (AMD EPYC), summing to 17 min.", "HSE06 single point with band energies (34 atoms, 24 k-points, bands at 1 k-point, spin-polarised): 1.9 min on 16 vCPUs (AMD EPYC).", "HSE06 single point, 3 runs (spin-polarised, cell with vacuum): from 1.7 min (34 atoms, 6 k-points) to 3.9 min (136 atoms, 1 k-point) on 16 vCPUs (AMD EPYC), summing to 9.4 min.", "Together these used 37 vCPU-hours.", "These runs were for 4 cuts of its faces together."]}}